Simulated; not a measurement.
{"formula": "La3Au2Zn3", "space_group": "Cmcm", "property": "optical response and colour of a metal", "method": {"name": "r²SCAN", "program": "dft", "known_error": "In our tests on 21 metals, its reflectance near 633 nm missed the measured one by 4 percentage points in the median, but by 19 to 28 in copper, TiN and AuAl₂, and in an earlier test by 38 in VN."}, "notes": ["The spectrum is that of independent particles, without local fields or spin–orbit coupling. The free electrons' damping isn't calculated, but taken as 0.1 eV. The transitions between bands are smeared by 0.1 eV, and their lifetimes, which would smooth peaks and dips, are left out.", "A reflectance is a flat surface's at normal incidence, and the colour is that of its mirror reflection in daylight. They and ε are means over polarisations. The film is free-standing and has that mean ε, and the sunlight is AM1.5G. The sphere is far smaller than the wavelength, and a value for a range is a mean over photon energy.", "r²SCAN puts the filled d bands of Au too high, so any transitions from them begin too low, in a true metal by some tenths of an eV. r²SCAN misplaces the f levels of La, so the transitions from or to them are unreliable.", "The lowest plasmon is taken as the first energy at which ε₁ rises through zero with an ε₂ under 2, or under 5 if that zero is sharp. The strongest peak of energy loss can lie far higher. Over 8 eV ε₁ often grazes zero, so the plasmon can be many eV wide, and another zero could have counted. Its energy hasn't been tested against measurement."], "values": {"unscreened_plasma_energy_of_free_electrons_eV": 2.82, "least_unscreened_plasma_energy_over_polarisations_eV": 2.51, "polarisation_of_plasmon_and_onset": "along a", "lowest_plasmon_eV": 12.14, "interband_onset_eV": null, "reflectance_percent": {"450 nm": 50, "550 nm": 59, "633 nm": 65, "650 nm": 66}, "permittivity_at_633_nm": {"ε1": -9.5, "ε2": 12}, "interband_ε2": {"0.5 eV": 107, "0.75 eV": 70, "1 eV": 48, "1.25 eV": 30, "1.5 eV": 21, "2 eV": 12, "3 eV": 7.2, "5 eV": 7.4}, "plasmonic_quality_−ε1/ε2_at_633_nm": 0.77, "colour_CIELAB": {"L*": 82, "a*": 1, "b*": 9, "C*": 9}, "sunlight_absorbed_by_an_opaque_piece_percent": 35, "daylight_through_a_10_nm_film_percent": 36, "width_of_hyperbolic_range_eV": 0.0, "absorption_of_a_small_sphere_in_water_um2_per_um3": {"400 to 700 nm": 28, "700 to 1350 nm": 4.6}, "mean_interband_ε2_from_800_to_2500_nm": 51}, "structure": {"cell": {"a": 4.61, "b": 10.76, "c": 15.772}, "sites": [["La", "4c", 0, 0.119, 0.25], ["La", "8f", 0, 0.3887, 0.0975], ["Au", "8f", 0, 0.3161, 0.6083], ["Zn", "4c", 0, 0.8283, 0.25], ["Zn", "8f", 0, 0.0988, 0.0453]], "relaxed_in": "r²SCAN", "starting_structure": "a calculated one from the Alexandria database"}, "ground_state": {"method": "r²SCAN", "program": "dft", "energy_above_hull_meV_per_atom": 38, "magnetic_order": "none"}, "notes_on_the_results": {"notes": ["The free electrons' plasma energy is 2.82 eV (3.3 along a, 2.6 along b and 2.5 along c). The plasmon is given for light polarised along a, where the crystal conducts best. That polarisation's ε₁ first rises through zero at 3.69 eV, but with an ε₂ of 4.5 that is too damped to count as a plasmon. With such a loss a zero counts only if its width is under a fifth of its energy, and this one's width is 1.82 eV. The lowest zero that is sharp, or has little loss, is the plasmon at 12.14 eV.", "Up to 8 eV, the mean ε₂ of the transitions between bands has a local peak of 7.4 at 5.0 eV. For light polarised along a, the ε₂ of the transitions between bands is already over 1 at 0.3 eV, the lowest energy that is looked at, so no onset is given. A clear window, in which it stays under 1 just above the plasmon, is looked for only where the plasmon lies under 5 eV.", "At 633 nm, depending on the polarisation, it reflects 63% along a, 70% along b and 63% along c, a contrast of 7 points.", "Between 0.5 and 5 eV, a small sphere of it in water absorbs with its most prominent peak at 4.08 eV, where its cross-section for each volume is 56 μm² per μm³ and ε is −1.6 + 4.6i for the polarisation that absorbs most. The sphere's plasmon needs ε₁ near −3.5 and a small ε₂.", "From 3.54 eV to 4.37 eV, ε₁ is negative for one polarisation and positive for another, and that is the widest of several such stretches. But to count as hyperbolic it has to be larger in size than ε₂ in both, and no such range is 0.05 eV wide. Within that stretch it comes nearest at 4.05 eV, where ε is 1.9 + 4.9i along a, −1.8 + 4.8i along b and 0.48 + 6.8i along c."]}, "run_times": {"this_property": ["r²SCAN single point with independent-particle optics (16 atoms, 160 k-points, 40-point k-mesh for the optics, 289 bands, k·p interpolation between the k-points): 2.2 min on 16 vCPUs (AMD EPYC)."]}}